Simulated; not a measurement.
{"formula": "CsKCaH4", "space_group": "I4mm", "property": "relaxed structure and formation energy", "method": {"name": "r²SCAN", "program": "dft", "known_error": "On compounds other than oxides and halides in our tests, it missed measured formation enthalpies by 0.06 eV per atom and volumes by 1.6% on average. Its competing phases and elements may have used any of our builds. Put on one zero, their energies agreed within 0.13 meV per atom in nine of ten, but about one magnetic run in fifty ended in another state."}, "notes": ["A learned potential took the relaxation's first steps, and DFT finished it. No distortion of lower symmetry was looked for, except any that an order of spins or orbitals brings, so the crystal may be unstable against one.", "The hull is built from a list of measured and predicted phases of these elements, in the same method. Most of those were relaxed by a learned potential and then loosely by DFT, which in a few left the potential's cell as it was.", "The formation energy leaves out zero-point energy, which matters with so much hydrogen.", "A label such as H1 counts that element's sites, in the structure's order.", "The formation energy is relative to bcc Cs, bcc K, fcc Ca and H₂ molecules.", "Our list of phases has no other structure of this formula, so none was compared.", "The gap in r²SCAN is typically 20 to 30% too narrow, by our tests."], "values": {"formation_energy_eV_per_atom": -0.426, "energy_above_hull_meV_per_atom": 26, "cohesive_energy_eV_per_atom": 2.28, "band_gap_eV": 3.58, "gap_is_direct": true, "least_direct_gap_eV": 3.58, "density_g_per_cm3": 2.37, "volume_Å3_per_atom": 21.64, "magnetic_order": "none", "dimensions_of_bonding": 3, "is_polar": true, "nearest_neighbours_Å": {"Ca–H": 2.25, "Cs–H": 2.95, "K–H": 3.02}, "neighbours": {"Cs": "9 H (1 at 2.95, 4 at 3.18 and 4 at 3.26 Å)", "K": "9 H (4 at 3.02, 1 at 3.04 and 4 at 3.19 Å)", "Ca": "6 H (4 at 2.25, 1 at 2.26 and 1 at 2.34 Å) [CaH₆ octahedron]", "H1": "1 Ca at 2.34 Å, 1 K at 3.04 Å and 4 Cs at 3.18 Å", "H2": "1 Ca at 2.26 Å, 1 Cs at 2.95 Å and 4 K at 3.19 Å", "H3": "2 Ca at 2.25 Å (176° apart), 2 K at 3.02 Å and 2 Cs at 3.26 Å"}, "shortest_distances_of_other_pairs_Å": {"K–Ca": 3.81, "Cs–Ca": 3.91}, "lowest_mixture_of_other_formulas": [{"formula": "Cs2CaH4", "space_group": "I4/mmm", "share_of_atoms": 0.5, "formation_energy_eV_per_atom": -0.448, "structure_is_from": "the Materials Project"}, {"formula": "KH", "space_group": "Fm-3m", "share_of_atoms": 0.286, "formation_energy_eV_per_atom": -0.292, "structure_is_from": "the Materials Project"}, {"formula": "CaH2", "space_group": "Pnma", "share_of_atoms": 0.214, "formation_energy_eV_per_atom": -0.673, "structure_is_from": "the Materials Project"}], "energy_above_that_mixture_meV_per_atom": 26}, "structure": {"cell": {"a": 4.5, "c": 14.961}, "sites": [["Cs", "2a", 0, 0, 0], ["K", "2a", 0, 0, 0.2923], ["Ca", "2a", 0, 0, 0.6519], ["H", "2a", 0, 0, 0.4953], ["H", "2a", 0, 0, 0.803], ["H", "4b", 0, 0.5, 0.1575]], "relaxed_in": "r²SCAN", "before_relaxation": {"source": "a calculated one from the Alexandria database", "space_group": "I4mm", "cell": {"a": 4.489, "c": 14.852}, "sites": [["Cs", "2a", 0, 0, 0], ["K", "2a", 0, 0, 0.2942], ["Ca", "2a", 0, 0, 0.6525], ["H", "2a", 0, 0, 0.4944], ["H", "2a", 0, 0, 0.8044], ["H", "4b", 0, 0.5, 0.1577]]}}, "notes_on_the_results": {"notes": ["Through its 6 H, Ca shares corners with 4 Ca (Ca–H–Ca 176°). That count leaves out Cs and K.", "No moments survive from a start with parallel spins.", "The band gap is direct, at the zone-boundary point k = (0.5, 0, 0.5). Here k is in the reciprocal axes of the conventional cell."]}, "run_times": {"relaxation_and_ground_state": ["The learned potential PET-MAD, first guess at the structure, which DFT may not use (7 atoms): 9 s on 4 vCPUs (AMD EPYC).", "r²SCAN single point, 2 runs (7 atoms): 6 s (75 k-points, spin-polarised) and 11 s (243 k-points) on 4 vCPUs.", "r²SCAN relaxation (7 atoms, 75 k-points, 5 steps): 18 s on 4 vCPUs (AMD EPYC).", "r²SCAN single point with band energies, 2 runs (7 atoms, 75 k-points): 7 s (bands at 19 k-points) and 11 s (bands at 55 k-points) on 4 vCPUs.", "Together these used 4.1 vCPU-minutes."]}}